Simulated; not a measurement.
{"formula": "La2O3", "space_group": "Ia-3", "property": "electronic permittivity and Born charges", "method": {"name": "HSE06 perturbation theory, with the ions held, on the structure from r²SCAN", "program": "dft", "known_error": "In our tests of HSE06 on 19 crystals without moments, the electronic permittivity was typically 2% from the measured one, and at worst 35% too low."}, "notes": ["The indices and the reflectance, at normal incidence, hold well below the gap and above the vibrations, and the polarisability is by Clausius and Mossotti's relation.", "Tensors have x along a and y in the plane of a and b, and a Born tensor is that of the atom at its site's listed position, with a row for each direction of the field. An element's sites are numbered in the structure's order.", "The structure's stability wasn't tested in HSE06.", "The remaining notes are on the crystal's structure and ground state.", "The gap in r²SCAN is typically 20 to 30% too narrow, by our tests."], "values": {"electronic_permittivity": 3.72, "refractive_index": 1.93, "principal_refractive_indices": [1.928, 1.928, 1.928], "birefringence": 0.0, "reflectance_below_the_gap": 0.1, "electronic_polarisability_Å3_per_formula_unit": 10.5, "electronic_permittivity_tensor": [[3.72, 0, 0], [0, 3.72, 0], [0, 0, 3.72]], "born_charges_e": [{"site": "La1", "mean": 4.01, "tensor": [[4.01, -0.57, -0.52], [-0.52, 4.01, -0.57], [-0.57, -0.52, 4.01]]}, {"site": "La2", "mean": 3.9, "tensor": [[3.75, 0, 0], [0, 3.84, 0.36], [0, 0.42, 4.12]]}, {"site": "O", "mean": -2.62, "tensor": [[-2.51, -0.03, 0.27], [0.02, -2.46, -0.24], [0.26, -0.2, -2.88]]}]}, "measured": ["Measured on La2O3 (P-3m1): electronic permittivity 4 (from refractive index squared).", "Measured on La2O3 (phase not stated): refractive index 1.88 (at 525 nm, approximate, for 500-550 nm).", "Measured on La2O3 (P-3m1): refractive index 2.03 (at 589 nm, only one index listed).", "Measured on La2O3 (P-3m1): refractive index 1.89 (at 2000 nm)."], "structure": {"cell": {"a": 11.38}, "sites": [["La", "8a", 0, 0, 0], ["La", "24d", 0.2789, 0, 0.25], ["O", "48e", 0.102, 0.1392, 0.6285]], "relaxed_in": "r²SCAN", "starting_structure": "a calculated one from the Materials Project"}, "ground_state": {"method": "r²SCAN", "program": "dft", "energy_above_hull_meV_per_atom": 0, "magnetic_order": "none"}, "run_times": {"this_property": ["HSE06 single point (40 atoms, 2×2×2 k-mesh): 7.3 min on 16 vCPUs (Intel Xeon).", "HSE06 DFPT permittivity and Born charges with their ground state (40 atoms, 2×2×2 k-mesh): 28 min on 16 vCPUs (Intel Xeon).", "Together these used 9.3 vCPU-hours."]}}